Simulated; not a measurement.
{"material": "LaAl₀.₂₅Y₀.₇₅O₃/BaZrO₃ on BaZrO₃(001)", "family": "junctions of perovskite oxides", "design": {"substrate": "BaZrO3", "face": "001", "first": "LaAl0.25Y0.75O3", "second": "BaZrO3"}, "junction": "LaAl₀.₂₅Y₀.₇₅O₃/BaZrO₃ on BaZrO₃(001)", "structure": "perovskite", "substrate": "BaZrO₃", "face": "(001)", "method": {"program": "dft", "version": "0.2.0 for most permittivities and relaxations of superlattices", "settings": "PAW at 520 eV. Each layer is relaxed in r²SCAN as a strained bulk crystal. Its band edges are those of a dielectric-dependent hybrid, which is PBE0 with its share of exact exchange set once to the inverse of the layer's electronic permittivity in r²SCAN. r²SCAN adds the shifts from a finer k-mesh and from spin–orbit coupling. The potentials at the atoms of an r²SCAN superlattice line up the two layers, whose middles are held while the interfaces relax, and the barriers are the mean of its two interfaces'."}, "check_against_measurements": {"summary": "The barrier for holes was compared with five measured junctions (Schafranek et al., 2011; Treske et al., 2015; Baniecki et al., 2017; Kim et al., 2019; Hoffmann et al., 2026), which are too few for a verdict. Two of the five are photoemission values that their authors think 0.3 and 0.4 eV too small, and two more junctions were left out since laboratories disagree. Its mean error was 0.58 eV in a value, more than the measured values' mean size of 0.34 eV, and 0.43 eV in a change between two junctions, which beats predicting no change (0.73 eV) only through one of the five. Two barriers calculated as 1.1 eV were measured as 0.16 and 0.30 eV, and one calculated as −0.54 eV as 0.15 eV. HSE06, which hadn't been chosen beforehand, did better on the same five, with 0.37 eV in a value and 0.16 eV in a change. The barrier for electrons did worse than predicting no change, with a mean error of 1.2 eV on six junctions, whose values were derived from valence offsets and gaps, or from tunnelling fits that their authors call underestimates (Kim et al., 2017 and 2019; Cho et al., 2021). Alloys and the gaps are unchecked.", "properties": {"barrier for holes": {"bar": "missed, with too few cases, an error in a change of 0.43 eV, against a bar of 0.35 and 0.73 for predicting no change, and an error in a value of 0.58 eV, against a bar of 0.17", "least_change_taken_as_resolved": "0.75 eV"}}, "failed": {"barrier for electrons": "an error in a change of 0.83 eV, against a bar of 0.13 and 0.27 for predicting no change"}}, "warnings": "An alloy is one small ordered cell, the interfaces are undoped, and the atoms don't vibrate. Whether a layer could be grown, or would relax its strain, separate or take another structure, is untested. Each bulk layer keeps a centre of inversion, so a ferroelectric is calculated unpolarised. The superlattice's free planes can polarise. In five junctions with a titanate, barring their moves in the plane changed the r²SCAN line-up by up to 0.05 eV. Relaxed in the DFT code's r²SCAN, eleven alloys' lattice constants lay from 0.1% below to 0.8% above the interpolated ones, so an alloy's strains can be out by that much. Two B cations in equal amounts are in rock-salt order, whose gap may be far from a random alloy's. The layers share an AO plane at one interface and a BO₂ plane at the other, and the barriers are the mean of the two. Those planes leave no charge even where the cations' valences differ, so any electron gas is left out.", "definitions": "The barrier for electrons is the second layer's conduction edge less the first's, and that for holes is the first's valence edge less the second's. Of the four methods, the last is the result, and the only one that the check against measurements speaks of. The substrate only sets the lattice in the plane. Strain is positive under tension, against a lattice that in an alloy is interpolated linearly between calculated ones.", "barriers_from_the_first_layer_into_the_second_eV": {"r²SCAN": {"electrons": -1.215, "holes": 0.309}, "HSE06": {"electrons": -1.442, "holes": 0.296}, "dielectric-dependent hybrid": {"electrons": -1.477, "holes": 0.238}, "that hybrid with spin–orbit coupling": {"electrons": -1.511, "holes": 0.238}}, "calculated_alignment": "staggered (type II)", "layers": [{"material": "LaAl₀.₂₅Y₀.₇₅O₃", "is_an_ordered_model_of_an_alloy": true, "strains_along_the_cell_vectors_in_the_plane_percent": [1.81, 1.81], "principal_strains_in_the_plane_percent": [1.81, 1.81], "strain_along_the_growth_percent": -0.64, "mean_bonds_A": {"Al–O": 2.016, "Y–O": 2.256}, "mean_B_O_B_angles_degrees": {"in the plane": 145.4, "across the plane": 140.9}, "electronic_permittivity_r2scan": 4.29, "share_of_exact_exchange": 0.233, "orbitals_of_the_edges_r2scan": {"valence": {"O 2p": 0.939, "Y 4d": 0.009, "La 5p": 0.014, "La 5d": 0.016, "La 4f": 0.015}, "conduction": {"O 2s": 0.008, "O 2p": 0.055, "Al 3p": 0.007, "Y 4d": 0.273, "La 5d": 0.276, "La 4f": 0.378}}, "gap_eV": {"r²SCAN": 4.638, "HSE06": 5.838, "dielectric-dependent hybrid": 6.433, "that hybrid with spin–orbit coupling": 6.436}, "structure_before_relaxing_A": {"symbols": ["O", "O", "O", "O", "O", "O", "O", "O", "O", "O", "O", "O", "Al", "Y", "Y", "Y", "La", "La", "La", "La"], "cell": [[5.947, 0.0, 0.0], [0.0, 5.947, 0.0], [0.0, 0.0, 8.171346]], "positions": [[1.338075, 1.635425, -0.204294], [4.311575, 1.338075, 0.204294], [1.635425, 4.608925, -0.204294], [4.608925, 4.311575, 0.204294], [0.297335, 0.0, 2.042837], [2.676165, 2.9735, 2.042837], [1.338075, 1.635425, 4.289967], [4.311575, 1.338075, 3.881379], [1.635425, 4.608925, 4.289967], [4.608925, 4.311575, 3.881379], [-0.297335, 0.0, 6.12851], [3.270835, 2.9735, 6.12851], [0.0, 0.0, 0.0], [2.9735, 2.9735, 0.0], [0.0, 0.0, 4.085673], [2.9735, 2.9735, 4.085673], [2.9735, 0.0, 2.042837], [0.0, 2.9735, 2.042837], [2.9735, 0.0, 6.12851], [0.0, 2.9735, 6.12851]]}, "structure_after_relaxing_A": {"symbols": ["O", "O", "O", "O", "O", "O", "O", "O", "O", "O", "O", "O", "Al", "Y", "Y", "Y", "La", "La", "La", "La"], "cell": [[5.947, 0.0, 0.0], [0.0, 5.947, 0.0], [-0.004728, -0.129126, 8.207338]], "positions": [[1.143427, 1.521139, 7.781497], [4.336356, 1.136997, 0.426934], [1.605917, 4.680877, 7.780403], [4.798845, 4.296735, 0.425841], [0.619631, 0.210144, 1.862903], [2.248176, 3.254543, 2.040678], [1.094148, 1.807391, 4.601163], [4.077777, 1.037942, 3.534274], [1.864496, 4.779932, 4.673064], [4.848124, 4.010483, 3.606174], [5.322642, -0.33927, 6.344435], [3.694097, 2.563331, 6.16666], [0.0, 0.0, -0.0], [2.9735, 2.9735, -0.0], [-0.002364, -0.064563, 4.103669], [2.971136, 2.908937, 4.103669], [3.023525, -0.26221, 1.940408], [-0.050015, 2.647106, 1.956494], [2.918747, 0.133084, 6.26693], [0.045288, 3.170768, 6.250843]]}}, {"material": "BaZrO₃", "is_an_ordered_model_of_an_alloy": false, "strains_along_the_cell_vectors_in_the_plane_percent": [0.0, 0.0], "principal_strains_in_the_plane_percent": [0.0, 0.0], "strain_along_the_growth_percent": 0.01, "mean_bonds_A": {"Zr–O": 2.103}, "mean_B_O_B_angles_degrees": {"in the plane": 179.7, "across the plane": 179.6}, "electronic_permittivity_r2scan": 4.48, "share_of_exact_exchange": 0.223, "orbitals_of_the_edges_r2scan": {"valence": {"O 2p": 1.0}, "conduction": {"Zr 4d": 1.0}}, "gap_eV": {"r²SCAN": 3.732, "HSE06": 4.691, "dielectric-dependent hybrid": 5.195, "that hybrid with spin–orbit coupling": 5.163}, "structure_before_relaxing_A": {"symbols": ["O", "O", "O", "O", "O", "O", "O", "O", "O", "O", "O", "O", "Zr", "Zr", "Zr", "Zr", "Ba", "Ba", "Ba", "Ba"], "cell": [[5.947, 0.0, 0.0], [0.0, 5.947, 0.0], [0.0, 0.0, 8.41]], "positions": [[1.338075, 1.635425, -0.210258], [4.311575, 1.338075, 0.210258], [1.635425, 4.608925, -0.210258], [4.608925, 4.311575, 0.210258], [0.297338, 0.0, 2.1025], [2.676162, 2.9735, 2.1025], [1.338075, 1.635425, 4.415258], [4.311575, 1.338075, 3.994742], [1.635425, 4.608925, 4.415258], [4.608925, 4.311575, 3.994742], [-0.297338, 0.0, 6.3075], [3.270838, 2.9735, 6.3075], [0.0, 0.0, 0.0], [2.9735, 2.9735, 0.0], [0.0, 0.0, 4.205], [2.9735, 2.9735, 4.205], [2.9735, 0.0, 2.1025], [0.0, 2.9735, 2.1025], [2.9735, 0.0, 6.3075], [0.0, 2.9735, 6.3075]]}, "structure_after_relaxing_A": {"symbols": ["O", "O", "O", "O", "O", "O", "O", "O", "O", "O", "O", "O", "Zr", "Zr", "Zr", "Zr", "Ba", "Ba", "Ba", "Ba"], "cell": [[5.947, 0.0, 0.0], [0.0, 5.947, 0.0], [0.0, 0.0, 8.410526]], "positions": [[1.486929, 1.486549, 8.405404], [4.460429, 1.486951, 0.005122], [1.486571, 4.460049, 8.405404], [4.460071, 4.460451, 0.005122], [0.007461, -0.000198, 2.102632], [2.966039, 2.973302, 2.102632], [1.486929, 1.486549, 4.210385], [4.460429, 1.486951, 4.200141], [1.486571, 4.460049, 4.210385], [4.460071, 4.460451, 4.200141], [5.939539, 0.000198, 6.307895], [2.980961, 2.973698, 6.307895], [-0.0, -0.0, 0.0], [2.9735, 2.9735, 0.0], [-0.0, -0.0, 4.205263], [2.9735, 2.9735, 4.205263], [2.973296, -0.000427, 2.102632], [0.000204, 2.973073, 2.102632], [2.973704, 0.000427, 6.307895], [-0.000204, 2.973927, 6.307895]]}}], "superlattice": {"thicknesses_A": {"BaZrO₃": 23.1, "LaAl₀.₂₅Y₀.₇₅O₃": 26.7}, "atoms_held": [1, 3, 6, 8, 11, 14, 17, 20, 23, 26, 29, 31, 34, 36, 39, 42, 45, 48, 51, 53, 56, 59, 63, 66, 70, 73, 76, 79, 82, 85, 89, 92, 95, 98, 102, 105, 108, 111, 115, 118], "structure_before_relaxing_A": {"symbols": ["O", "O", "O", "O", "O", "O", "O", "O", "O", "O", "O", "O", "O", "O", "O", "O", "O", "O", "O", "O", "O", "O", "O", "O", "O", "O", "O", "O", "O", "O", "O", "O", "O", "Zr", "Zr", "Zr", "Zr", "Zr", "Zr", "Zr", "Zr", "Zr", "Zr", "Zr", "Ba", "Ba", "Ba", "Ba", "Ba", "Ba", "Ba", "Ba", "Ba", "Ba", "Ba", "O", "O", "O", "O", "O", "O", "O", "O", "O", "O", "O", "O", "O", "O", "O", "O", "O", "O", "O", "O", "O", "O", "O", "O", "O", "O", "O", "O", "O", "O", "O", "O", "O", "O", "O", "O", "O", "O", "O", "Al", "Al", "Al", "Y", "Y", "Y", "Y", "Y", "Y", "Y", "Y", "Y", "Y", "La", "La", "La", "La", "La", "La", "La", "La", "La", "La", "La", "La", "La"], "cell": [[5.947, 0.0, 0.0], [0.0, 5.947, 0.0], [-0.015366, -0.419659, 49.802795]], "positions": [[1.471563, 1.066889, 49.797673], [1.486929, 1.486549, 8.405404], [1.486929, 1.486549, 16.81593], [4.460429, 1.486951, 8.415648], [4.460429, 1.486951, 16.826174], [1.471205, 4.04039, 49.797673], [1.486571, 4.460049, 8.405404], [1.486571, 4.460049, 16.81593], [4.460071, 4.460451, 8.415648], [4.460071, 4.460451, 16.826174], [0.007461, -0.000198, 2.102632], [0.007461, -0.000198, 10.513158], [0.007461, -0.000198, 18.923684], [2.966039, 2.973302, 2.102632], [2.966039, 2.973302, 10.513158], [2.966039, 2.973302, 18.923684], [1.486929, 1.486549, 4.210385], [1.486929, 1.486549, 12.620911], [1.486929, 1.486549, 21.031437], [4.460429, 1.486951, 4.200141], [4.460429, 1.486951, 12.610667], [4.460429, 1.486951, 21.021193], [1.486571, 4.460049, 4.210385], [1.486571, 4.460049, 12.620911], [1.486571, 4.460049, 21.031437], [4.460071, 4.460451, 4.200141], [4.460071, 4.460451, 12.610667], [4.460071, 4.460451, 21.021193], [5.939539, 0.000198, 6.307895], [5.939539, 0.000198, 14.718421], [2.980961, 2.973698, 6.307895], [2.980961, 2.973698, 14.718421], [2.980961, 2.973698, 23.128947], [-0.0, -0.0, -0.0], [-0.0, -0.0, 8.410526], [-0.0, -0.0, 16.821052], [2.9735, 2.9735, 8.410526], [2.9735, 2.9735, 16.821052], [-0.0, -0.0, 4.205263], [-0.0, -0.0, 12.615789], [-0.0, -0.0, 21.026315], [2.9735, 2.9735, 4.205263], [2.9735, 2.9735, 12.615789], [2.9735, 2.9735, 21.026315], [2.973296, -0.000427, 2.102632], [2.973296, -0.000427, 10.513158], [2.973296, -0.000427, 18.923684], [0.000204, 2.973073, 2.102632], [0.000204, 2.973073, 10.513158], [0.000204, 2.973073, 18.923684], [2.973704, 0.000427, 6.307895], [2.973704, 0.000427, 14.718421], [-0.000204, 2.973927, 6.307895], [-0.000204, 2.973927, 14.718421], [-0.000204, 2.973927, 23.128947], [1.146973, 1.617984, 24.75494], [1.142245, 1.488858, 32.962278], [1.137517, 1.359732, 41.169616], [4.335174, 1.104716, 25.607715], [4.330446, 0.97559, 33.815053], [4.325718, 0.846464, 42.022391], [4.336356, 1.136997, 0.426934], [1.609463, 4.777722, 24.753846], [1.604735, 4.648596, 32.961184], [1.600007, 4.51947, 41.168522], [4.797663, 4.264454, 25.606622], [4.792935, 4.135328, 33.81396], [4.788207, 4.006202, 42.021298], [4.798845, 4.296735, 0.425841], [0.618449, 0.177862, 27.043684], [0.613721, 0.048737, 35.251022], [0.608993, -0.080389, 43.45836], [2.246994, 3.222261, 27.221459], [2.242266, 3.093136, 35.428797], [2.237538, 2.96401, 43.636135], [1.092966, 1.77511, 29.781944], [1.088238, 1.645984, 37.989282], [1.08351, 1.516858, 46.19662], [4.076595, 1.005661, 28.715055], [4.071867, 0.876534, 36.922393], [4.067139, 0.747408, 45.129731], [1.863314, 4.747651, 29.853845], [1.858586, 4.618524, 38.061183], [1.853858, 4.489398, 46.268521], [4.846942, 3.978202, 28.786955], [4.842214, 3.849075, 36.994293], [4.837486, 3.71995, 45.201631], [5.326188, 5.704575, 23.317878], [5.32146, 5.575448, 31.525216], [5.316732, 5.446323, 39.732554], [5.312004, 5.317197, 47.939892], [3.692915, 2.53105, 31.347441], [3.688187, 2.401923, 39.554779], [3.683459, 2.272798, 47.762117], [-0.001182, -0.032282, 25.180781], [-0.00591, -0.161408, 33.388119], [-0.010638, -0.290534, 41.595457], [2.972318, 2.941219, 25.180781], [2.96759, 2.812093, 33.388119], [2.962862, 2.682967, 41.595457], [2.9735, 2.9735, 0.0], [-0.003546, -0.096844, 29.28445], [-0.008274, -0.22597, 37.491788], [-0.013002, -0.355097, 45.699126], [2.969954, 2.876656, 29.28445], [2.965226, 2.74753, 37.491788], [2.960498, 2.618404, 45.699126], [3.022343, 5.652509, 27.121189], [3.017615, 5.523382, 35.328527], [3.012887, 5.394256, 43.535865], [5.895803, 2.614824, 27.137275], [5.891075, 2.485698, 35.344613], [5.886347, 2.356572, 43.551951], [2.922293, 0.229929, 23.240373], [2.917565, 0.100803, 31.447711], [2.912837, -0.028324, 39.655049], [2.908109, -0.157449, 47.862387], [0.044106, 3.138486, 31.431624], [0.039378, 3.00936, 39.638962], [0.03465, 2.880234, 47.8463]]}, "structure_after_relaxing_A": {"symbols": ["O", "O", "O", "O", "O", "O", "O", "O", "O", "O", "O", "O", "O", "O", "O", "O", "O", "O", "O", "O", "O", "O", "O", "O", "O", "O", "O", "O", "O", "O", "O", "O", "O", "Zr", "Zr", "Zr", "Zr", "Zr", "Zr", "Zr", "Zr", "Zr", "Zr", "Zr", "Ba", "Ba", "Ba", "Ba", "Ba", "Ba", "Ba", "Ba", "Ba", "Ba", "Ba", "O", "O", "O", "O", "O", "O", "O", "O", "O", "O", "O", "O", "O", "O", "O", "O", "O", "O", "O", "O", "O", "O", "O", "O", "O", "O", "O", "O", "O", "O", "O", "O", "O", "O", "O", "O", "O", "O", "O", "Al", "Al", "Al", "Y", "Y", "Y", "Y", "Y", "Y", "Y", "Y", "Y", "Y", "La", "La", "La", "La", "La", "La", "La", "La", "La", "La", "La", "La", "La"], "cell": [[5.947, 0.0, 0.0], [0.0, 5.947, 0.0], [-0.015366, -0.419659, 49.802795]], "positions": [[1.157234, 1.287614, 49.358], [1.486929, 1.486549, 8.405404], [1.439031, 1.52978, 16.79468], [4.460429, 1.486951, 8.415648], [4.42305, 1.449468, 16.881073], [1.665224, 4.381051, 49.353575], [1.486571, 4.460049, 8.405404], [1.52985, 4.501484, 16.766107], [4.460071, 4.460451, 8.415648], [4.498073, 4.417298, 16.873316], [0.217946, 0.048567, 2.107389], [0.007461, -0.000198, 10.513158], [0.121299, -0.059825, 18.956034], [2.749919, 3.009838, 2.200873], [2.966039, 2.973302, 10.513158], [2.831809, 2.964219, 18.92832], [1.531192, 1.432086, 4.347606], [1.486929, 1.486549, 12.620911], [1.647371, 1.293073, 21.243683], [4.489816, 1.504974, 4.160935], [4.460429, 1.486951, 12.610667], [4.590988, 1.583774, 20.818739], [1.438679, 4.418083, 4.348293], [1.486571, 4.460049, 12.620911], [1.394745, 4.352467, 21.217252], [4.439659, 4.484505, 4.1597], [4.460071, 4.460451, 12.610667], [4.298014, 4.597426, 21.00022], [5.878104, 0.005281, 6.321818], [5.939539, 0.000198, 14.718421], [3.037886, 2.979587, 6.33638], [2.980961, 2.973698, 14.718421], [3.284044, 2.669938, 23.015473], [-0.085348, 0.04327, 6.7e-05], [0.0, 0.0, 8.410526], [0.011137, -0.003959, 16.844908], [2.9735, 2.9735, 8.410526], [2.962982, 2.974183, 16.817933], [0.0151, -0.006228, 4.233566], [0.0, 0.0, 12.615789], [-0.026986, 0.008917, 21.110039], [2.960864, 2.967453, 4.240286], [2.9735, 2.9735, 12.615789], [2.986385, 2.989667, 21.019838], [2.95982, -0.01596, 2.231325], [2.973296, -0.000427, 10.513158], [2.974615, 0.01567, 18.93636], [0.008016, 2.949596, 2.220013], [0.000204, 2.973073, 10.513158], [-0.000578, 2.985637, 18.900357], [2.980892, -0.004128, 6.340458], [2.973704, 0.000427, 14.718421], [-0.006917, 2.97, 6.339552], [-0.000204, 2.973927, 14.718421], [0.024719, 3.014905, 23.171344], [1.340009, 1.500212, 24.883363], [1.142245, 1.488858, 32.962278], [1.134345, 1.361101, 41.148923], [4.445139, 1.192784, 25.457967], [4.330446, 0.97559, 33.815053], [4.318976, 0.845694, 41.992433], [4.141642, 1.091826, 0.225185], [1.7312, 4.834873, 24.697282], [1.604735, 4.648596, 32.961184], [1.59658, 4.515463, 41.150637], [4.840105, 4.364772, 25.473975], [4.792935, 4.135328, 33.81396], [4.777558, 4.00537, 41.99555], [4.900844, 4.159279, 0.206524], [0.626119, 0.147928, 27.046986], [0.613721, 0.048737, 35.251022], [0.613162, -0.085495, 43.402301], [2.268229, 3.296853, 27.187436], [2.242266, 3.093136, 35.428797], [2.215933, 2.965176, 43.610883], [1.105859, 1.788078, 29.735588], [1.088238, 1.645984, 37.989282], [1.145636, 1.442281, 46.208672], [4.106261, 1.054312, 28.597884], [4.071867, 0.876534, 36.922393], [4.085818, 0.763549, 45.060706], [1.841902, 4.735798, 29.893995], [1.858586, 4.618524, 38.061183], [1.812521, 4.447839, 46.247153], [4.88163, 3.974038, 28.764914], [4.842214, 3.849075, 36.994293], [4.831276, 3.709968, 45.12443], [5.550641, 5.965449, 23.179855], [5.312559, 5.579153, 31.515016], [5.316732, 5.446323, 39.732554], [5.260713, 5.314135, 47.758568], [3.693693, 2.531273, 31.329633], [3.688187, 2.401923, 39.554779], [3.68751, 2.286137, 47.72417], [0.125505, -0.021152, 25.146695], [-0.00591, -0.161408, 33.388119], [-0.010452, -0.291587, 41.565653], [2.998604, 2.969777, 25.152248], [2.96759, 2.812093, 33.388119], [2.952598, 2.682781, 41.578879], [3.017782, 3.04383, 0.016603], [0.0019, -0.085972, 29.253987], [-0.008274, -0.22597, 37.491788], [-0.004302, -0.371994, 45.600975], [2.986245, 2.907655, 29.255079], [2.965226, 2.74753, 37.491788], [2.962335, 2.626661, 45.6672], [3.034001, 5.738136, 26.985749], [3.017615, 5.523382, 35.328527], [3.01934, 5.392989, 43.496991], [5.928088, 2.634784, 27.11309], [5.891075, 2.485698, 35.344613], [5.872303, 2.353253, 43.497374], [3.008751, 0.18928, 23.171012], [2.90945, 0.103642, 31.4545], [2.912837, -0.028324, 39.655049], [2.879014, -0.092983, 47.801293], [0.05701, 3.153851, 31.403168], [0.039378, 3.00936, 39.638962], [0.032609, 2.865629, 47.778606]]}}, "run_times": ["r²SCAN relaxation of a strained layer in the DFT code, 4 runs (20 atoms): 74 to 131 s each on 16 vCPUs (AMD EPYC, Intel Xeon).", "r²SCAN bands and permittivity of a strained layer in the DFT code, 2 runs (20 atoms): 113 to 200 s each on 16 vCPUs (AMD EPYC, Intel Xeon).", "r²SCAN, HSE06, dielectric-dependent hybrid and spin–orbit levels of a strained layer in the DFT code, 2 runs (20 atoms): 157 to 411 s each on 16 vCPUs (AMD EPYC, Intel Xeon).", "r²SCAN relaxation of the superlattice (120 atoms): 659 s on 16 vCPUs (Intel Xeon)."]}